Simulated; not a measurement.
{"formula": "MoCr5", "space_group": "Cmmm", "property": "magnetic ground state among collinear orders", "method": {"name": "r²SCAN", "program": "dft", "known_error": "On metals of V to Ni other than oxides and halides in our tests, it told rightly whether a magnet has a net moment or is an antiferromagnet in 82 of 96, made strong magnets' net moments 14% too large on average, and gave moments to 13 of 22 that have no magnetic order. Its competing phases and elements may have used any of our builds. Put on one zero, their energies agreed within 0.13 meV per atom in nine of ten, but about one magnetic run in fifty ended in another state."}, "notes": ["The moments are spins alone, and a site's is that within a sphere whose radius is about 0.4 of its atom's shortest bond.", "A label such as Cr1 counts that element's sites, in the structure's order.", "Moments that are too large can reverse the polarisation's sign, as they do in iron.", "r²SCAN puts the magnetic metals Cr, Fe and Co too low in energy beside many of their compounds, so one that has been made can seem unstable, most of all where that element is among its competing phases.", "In our tests r²SCAN made most magnetic metals' net moments too large, a few by over half. A weak moment can be several times too large, and even a large one may not be real.", "r²SCAN's large moments on Cr made several metals' volumes over 5% too large in our tests."], "caution": "Some of these results are doubtful; see the notes after them.", "structure": {"cell": {"a": 4.219, "b": 12.688, "c": 2.993}, "sites": [["Mo", "2a", 0, 0, 0], ["Cr", "2c", 0.5, 0, 0.5], ["Cr", "4i", 0, 0.3311, 0], ["Cr", "4j", 0, 0.1672, 0.5]], "relaxed_in": "r²SCAN", "starting_structure": "a calculated one from the Alexandria database"}, "values": {"magnetic_order": "ferrimagnetic", "kind_of_order_is_decided_in_this_method": true, "net_moment_μB_per_formula_unit": 0.11, "magnetisation_T": 0.016, "site_moments_μB": {"Mo": -1.04, "Cr1": 2.01, "Cr2": -2.56, "Cr3": 2.25}, "spin_polarisation_at_fermi_level_percent": -1, "list_of_orders": [{"order": "the ground state's order (spins opposed in all of the Cr2–Cr3 pairs at 2.56 Å and all of the Cr1–Mo pairs at 2.59 Å)", "energy_meV_per_magnetic_atom": -356}, {"order": "spins opposed in all of the Cr2–Cr3 pairs at 2.56 Å and half of the Cr1–Mo pairs at 2.59 Å (0.4 μB on Mo and 0.4 to 1.7 μB on Cr)", "energy_meV_per_magnetic_atom": -21}, {"order": "no moments", "energy_meV_per_magnetic_atom": 0}]}, "ground_state": {"method": "r²SCAN", "program": "dft", "energy_above_hull_meV_per_atom": 80}, "notes_on_the_results": {"notes": ["By their coarse meshes of k-points, the list's energies can be several meV off.", "The polarisation is averaged over about 0.1 eV, and is negative since it favours the minority spin.", "Spins are opposed in all of the Cr2–Cr3 pairs at 2.56 Å and in all at 2.59 Å.", "This is the lowest state found from 51 collinear starts. The list's distances and energies, per Cr, are from rougher runs with fewer k-points, on one structure close to the final one. With the two compared states relaxed and with the full k-points, this state lies 236 meV per Cr below the state without moments."]}}